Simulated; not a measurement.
{"title": "The residual resistivity of TiAl (L10) with vacancies on sites of Al, 2.9 for each 100 of all its sites, which is 6% of its Al sites", "composition, at.%": {"Ti": 51.5, "Al": 48.5}, "the perfect crystal": "TiAl (L10), P4/mmm (123)", "series": ["The residual resistivity of TiAl (L10) with vacancies on sites of Al", "The residual resistivity of TiAl (L10) with defects, about 3 for each 100 of all the crystal's sites", "The residual resistivity of aluminides with vacancies on sites of Al, about 3 for each 100 of all the crystal's sites"], "method": "The Kubo–Greenwood formula, summed by our own script on the levels and velocities of plane-wave PAW DFT in VASP 6.6.1, in r²SCAN, PBEsol and LDA, all on structures that PBEsol relaxed at 400 eV on 2×2×2 k-points. Each method has one self-consistent run on each cell, on 8 other inequivalent k-points, at 400 eV, with a Gaussian smearing of 0.1 eV and the PBE PAW datasets Al and Ti_pv. The runs have no spin, and no moments were tried. A periodic cell conducts perfectly by itself, so each one's conductivity, as a mean over directions, was summed with an added scattering rate η of 0.1 to 0.5 eV (a Lorentzian's half width), and fitted to 1/(ρ + aη) + cη. The result is the cells' mean ρ, and the extrapolation is our own. The atoms are at rest, so it leaves out phonons, as well as grain boundaries, surfaces, spin–orbit coupling and localisation beyond the cell.", "structures found by": "Three supercells of different shapes each had 102 Ti and 102 Al sites. In each, 6 random Al atoms were taken out. Each cell was shaken and relaxed on the learned potential PET-MAD, and PBEsol then relaxed its atoms and its cell. The disorder is frozen in, and wasn't annealed. We didn't calculate whether the crystal would hold so much, or would hold it in this form, so a real film may instead have other defects, clusters or a second phase.", "our tests": "We compared about 680 of our results with about 3 defects for each 100 sites, in PBEsol, with the dilute limit by another method and program, which they needn't match exactly. In hosts with ample carriers, about 530 defects with no spin gave a median of 0.99 times that limit, with four fifths between 0.78 and 1.22 times, and all between 0.3 and 2.5. Another 70 weak scatterers, whose limit is under 5 µΩ·cm, gave 0.8 to 2.3 times, and 34 that were run with spin 0.2 to 1.9. In semimetals and other hosts with few carriers, 46 gave 0.1 to 3.3 times. That leaves out the cases that we call unresolved and ten whose guests lay in another place, and no larger amount was compared. The functionals share these errors, so their spread is no bound on them.", "lab check": "This method narrowly passed its lab check on crystals. r²SCAN (or PBEsol, for three with moments) was off by a factor of 1.32 on average, where our limit for passing is 1.35, against the measured residual resistivities of 21 crystals with 2 to 26% of vacancies or solutes. It gave 0.6 to 1.3 times the measured value, but 3.5 times for one nitride whose perfect crystal is unstable. It put in the right order all ten pairs that differ only in amount, and whose measured values differ by over 20%. None had interstitials or exchanged atoms, and none was of NiAl, TiN, Ru, Mo, Rh or Ir.", "doubts": ["These cells have no spin, though r²SCAN gives their host or guest moments in some of our other runs. So r²SCAN's value may not be for its own lowest state.", "Some of these results are doubtful; see the notes after them."], "results": {"r²SCAN": {"the same for the perfect crystal, which should give zero, µΩ·cm": 2.1, "states at the Fermi level, per eV and atom": 0.81, "the perfect crystal's states there": 0.75}}, "the methods' range, as % of their mean": 8, "the resistivity over the number of defects for each 100 of all the sites, µΩ·cm": {"r²SCAN": 8.9}, "the first cell": {"vectors, Å": [[0.004, 11.183, -8.007], [-13.976, -2.8, -4.002], [-5.59, 8.387, 12.013]], "atoms, Å": [["Al", -16.77, 13.97, -3.99], ["Al", -16.76, 5.59, 0.0], ["Al", -16.78, 5.59, 4.02], ["Al", -16.77, 16.77, 0.02], ["Al", -16.76, 8.39, 0.02], ["Al", -16.76, 8.37, 4.02], ["Al", -16.77, 11.17, -4.0], ["Al", -16.77, 11.17, 0.05], ["Al", -16.77, 13.97, 0.03], ["Al", -13.97, 0.0, -4.0], ["Al", -13.97, 0.02, 0.0], ["Al", -13.97, 2.8, -4.03], ["Al", -13.96, 2.79, 0.01], ["Al", -13.99, 13.97, -3.99], ["Al", -13.97, 5.59, -8.01], ["Al", -13.97, 5.59, -4.03], ["Al", -13.97, 5.59, 0.02], ["Al", -13.99, 5.58, 4.01], ["Al", -13.96, 5.59, 8.0], ["Al", -13.97, 8.38, -4.04], ["Al", -13.97, 8.38, 0.03], ["Al", -13.98, 8.38, 4.01], ["Al", -13.97, 8.39, 8.0], ["Al", -13.98, 11.16, -4.01], ["Al", -13.97, 11.17, 0.02], ["Al", -13.96, 11.19, 4.01], ["Al", -13.96, 13.97, 0.0], ["Al", -13.96, 13.98, 4.01], ["Al", -11.18, 0.01, -4.0], ["Al", -11.18, 0.01, 0.01], ["Al", -11.17, 2.8, -4.03], ["Al", -11.19, 2.8, 0.04], ["Al", -11.16, 5.59, -8.01], ["Al", -11.18, 5.58, -4.02], ["Al", -11.19, 5.6, 0.03], ["Al", -11.18, 5.58, 4.0], ["Al", -11.17, 5.58, 7.98], ["Al", -11.16, 8.38, -8.01], ["Al", -11.19, 8.39, -4.02], ["Al", -11.18, 8.39, 0.04], ["Al", -11.18, 8.38, 7.98], ["Al", -11.18, 11.17, -4.01], ["Al", -11.18, 11.18, 0.0], ["Al", -11.18, 11.2, 4.02], ["Al", -11.17, 13.97, -0.04], ["Al", -11.17, 13.97, 4.03], ["Al", -8.39, 11.18, -8.01], ["Al", -8.39, 2.79, -3.98], ["Al", -8.38, 2.79, 3.96], ["Al", -8.39, 5.58, -3.99], ["Al", -8.4, 5.6, 0.01], ["Al", -8.37, 5.59, 3.98], ["Al", -8.39, 5.58, 7.99], ["Al", -8.38, 8.39, -8.01], ["Al", -8.39, 8.38, -4.0], ["Al", -8.4, 8.39, 0.01], ["Al", -8.37, 8.39, 4.0], ["Al", -8.39, 8.38, 8.0], ["Al", -8.39, 11.18, -4.02], ["Al", -8.39, 11.19, 0.0], ["Al", -8.38, 11.2, 4.02], ["Al", -8.39, 11.16, 8.01], ["Al", -8.39, 13.98, -0.01], ["Al", -8.38, 13.98, 4.05], ["Al", -8.38, 16.77, 4.03], ["Al", -5.58, 11.17, -8.01], ["Al", -5.6, 2.78, -4.0], ["Al", -5.57, 2.79, -0.01], ["Al", -5.6, 2.8, 3.98], ["Al", -5.61, 5.58, -3.99], ["Al", -5.58, 5.6, -0.02], ["Al", -5.59, 5.59, 3.98], ["Al", -5.59, 16.77, 0.01], ["Al", -5.58, 8.38, -8.0], ["Al", -5.6, 8.39, -4.0], ["Al", -5.58, 8.39, -0.01], ["Al", -5.59, 8.39, 4.0], ["Al", -5.59, 8.37, 8.01], ["Al", -5.59, 11.19, -4.01], ["Al", -5.59, 11.19, 0.0], ["Al", -5.59, 11.19, 4.02], ["Al", -5.59, 11.16, 8.02], ["Al", -5.59, 13.98, 0.0], ["Al", -5.59, 13.98, 4.04], ["Al", -5.59, 16.77, 4.04], ["Al", -2.79, 11.18, -7.99], ["Al", -2.79, 2.79, -0.01], ["Al", -2.8, 2.81, 3.99], ["Al", -2.78, 5.59, -0.05], ["Al", -2.79, 5.6, 4.0], ["Al", -2.8, 8.4, -4.0], ["Al", -2.78, 8.39, -0.03], ["Al", -2.81, 11.18, -4.01], ["Al", -2.79, 11.19, -0.01], ["Al", -13.97, 8.38, -11.97], ["Al", -13.97, 2.79, -8.0], ["Ti", -15.38, 15.37, -1.98], ["Ti", -15.37, 6.98, 2.01], ["Ti", -15.37, 6.99, 6.03], ["Ti", -9.78, -1.39, -2.02], ["Ti", -15.37, 9.78, 2.03], ["Ti", -15.37, 9.79, 6.0], ["Ti", -15.38, 12.56, -1.97], ["Ti", -15.36, 12.58, 2.03], ["Ti", -9.77, 4.19, -6.02], ["Ti", -15.35, 15.37, 1.99], ["Ti", -12.57, 1.41, -2.02], ["Ti", -12.57, 12.57, -5.96], ["Ti", -12.57, 4.19, -2.01], ["Ti", -12.58, 4.19, 2.04], ["Ti", -12.58, 4.19, 5.98], ["Ti", -12.57, 6.99, -6.04], ["Ti", -12.58, 7.0, -2.0], ["Ti", -12.58, 6.98, 2.04], ["Ti", -12.57, 6.98, 5.98], ["Ti", -12.57, 6.99, 9.99], ["Ti", -12.58, 9.78, -6.05], ["Ti", -12.58, 9.77, -1.99], ["Ti", -12.57, 9.79, 2.03], ["Ti", -12.59, 9.79, 6.0], ["Ti", -6.99, 1.38, -1.99], ["Ti", -12.58, 12.57, -2.02], ["Ti", -12.56, 12.59, 1.98], ["Ti", -6.99, 4.19, -5.98], ["Ti", -12.56, 15.37, 1.99], ["Ti", -6.99, 6.99, -5.99], ["Ti", -9.79, 1.41, -1.98], ["Ti", -9.78, 12.56, -6.01], ["Ti", -9.8, 4.19, -1.97], ["Ti", -9.78, 4.22, 2.0], ["Ti", -9.77, 4.19, 5.96], ["Ti", -9.77, 6.98, -6.0], ["Ti", -9.8, 6.99, -1.99], ["Ti", -9.79, 6.99, 2.04], ["Ti", -9.77, 6.98, 5.97], ["Ti", -9.78, 18.16, 2.0], ["Ti", -9.79, 9.78, -6.01], ["Ti", -9.79, 9.78, -1.99], ["Ti", -9.78, 9.8, 2.03], ["Ti", -9.79, 9.78, 5.98], ["Ti", -4.2, 1.38, -2.01], ["Ti", -9.78, 12.58, -2.04], ["Ti", -9.78, 12.59, 2.0], ["Ti", -9.78, 12.57, 6.06], ["Ti", -9.77, 15.36, 2.0], ["Ti", -4.2, 6.98, -5.96], ["Ti", -6.99, 1.39, 1.96], ["Ti", -6.99, 4.19, -1.97], ["Ti", -6.99, 4.19, 1.96], ["Ti", -6.99, 4.19, 5.98], ["Ti", -7.0, 6.99, -1.99], ["Ti", -6.98, 6.99, 1.99], ["Ti", -6.98, 6.98, 5.99], ["Ti", -6.98, 18.17, 2.03], ["Ti", -6.99, 9.78, -5.99], ["Ti", -6.99, 9.79, -2.01], ["Ti", -6.99, 9.8, 2.0], ["Ti", -6.98, 9.78, 6.01], ["Ti", -6.98, 9.77, 10.03], ["Ti", -6.99, 12.59, -2.01], ["Ti", -6.99, 12.59, 2.02], ["Ti", -6.98, 12.58, 6.05], ["Ti", -1.39, 4.19, -2.03], ["Ti", -6.99, 15.37, 2.03], ["Ti", -6.99, 15.38, 6.04], ["Ti", -1.4, 9.79, -5.97], ["Ti", -4.2, 1.4, 1.99], ["Ti", -4.19, 4.19, -2.03], ["Ti", -4.19, 4.21, 1.98], ["Ti", -4.2, 4.2, 6.0], ["Ti", -4.19, 6.99, -2.03], ["Ti", -4.18, 6.99, 1.97], ["Ti", -4.19, 6.99, 6.0], ["Ti", -18.17, 15.37, -1.97], ["Ti", -4.19, 9.78, -6.01], ["Ti", -4.2, 9.79, -2.0], ["Ti", -4.19, 9.79, 2.0], ["Ti", -4.19, 9.78, 6.0], ["Ti", -18.17, 6.97, 6.04], ["Ti", -4.2, 12.59, -2.01], ["Ti", -4.19, 12.59, 2.02], ["Ti", -18.16, 9.77, 2.04], ["Ti", -12.57, 1.39, -6.03], ["Ti", -4.19, 15.37, 2.03], ["Ti", -18.16, 12.58, 2.04], ["Ti", -12.57, 6.99, -9.98], ["Ti", -1.4, 12.59, -5.98], ["Ti", -15.37, 1.41, -2.02], ["Ti", -15.37, 12.57, -6.0], ["Ti", -1.39, 6.99, -2.03], ["Ti", -15.36, 4.19, -2.02], ["Ti", -15.37, 4.19, 2.01], ["Ti", -15.37, 6.99, -6.04], ["Ti", -15.36, 6.99, -2.01], ["Ti", -15.38, 9.78, -6.04], ["Ti", -15.37, 9.77, -1.99], ["Ti", -12.57, 9.79, -9.98], ["Ti", -12.57, 4.19, -6.04]]}, "notes_on_the_results": {"doubts": ["In r²SCAN, PBEsol and LDA a higher range of η moves the value by over 20%.", "The perfect crystal should give zero, but gives 2.7 µΩ·cm in PBEsol and 2.8 µΩ·cm in LDA, as the fit can take low transitions between a crystal's own bands for scattering. This value may be too high by about as much."]}, "run_times": ["relaxations with the learned potential PET-MAD, and not DFT, 4 runs (198 to 204 atoms): 32 to 51 s each on 4 vCPUs (AMD EPYC).", "PBEsol relaxation, in VASP, 4 runs (198 to 204 atoms): 666 to 2,369 s each on 32 vCPUs (AMD EPYC).", "r²SCAN single point with optical matrix elements, in VASP, 6 runs (198 to 204 atoms): 2,502 to 4,322 s each on 32 vCPUs (AMD EPYC, Intel Xeon).", "PBEsol single point with optical matrix elements, in VASP, 6 runs (198 to 204 atoms): 1,374 to 2,491 s each on 32 vCPUs (AMD EPYC, Intel Xeon).", "LDA single point with optical matrix elements, in VASP, 6 runs (198 to 204 atoms): 1,421 to 3,550 s each on 32 vCPUs (AMD EPYC, Intel Xeon)."]}